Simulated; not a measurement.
{"formula": "C10H8N4O6V", "space_group": "P2_1", "property": "effective masses", "method": {"name": "r²SCAN+rVV10 without spin–orbit coupling or phonons, as the bare bands' conductivity masses, averaged over each edge's carriers at 300 K", "program": "The DFT code and BoltzTraP2 26.3.1"}, "notes": ["A carrier's mass is the harmonic mean over directions.", "The distance to the next band is the least at one k-point, among the states within 0.1 eV of the edge.", "A density-of-states mass is that of one band with both spins which would hold as many carriers.", "The moments are held in their order, which a real crystal may have lost at 300 K. Another order, even of nearly the same energy, can halve or double a heavy mass.", "Values are capped at 50 mₑ. A heavier mass is only rough, and the interpolation's noise can make it far too light.", "Coordinates of k are in the reciprocal axes of the conventional cell.", "The remaining notes are on the crystal's structure and ground state.", "Without a U, the gap in r²SCAN+rVV10 of a compound with moments on an open d shell can be several times too narrow.", "r²SCAN+rVV10 can choose the wrong magnetic order, or give one to a crystal that really has none."], "caution": "Some of these results are doubtful; see the notes after them.", "values": {"electron_mass_mₑ": 13, "electron_masses_by_direction_mₑ": {"at 3° from a": 7.0, "along b": 18, "at 3° from the normal to the ab plane": 43}, "electron_density_of_states_mass_mₑ": 6.2, "effective_density_of_conduction_states_at_300_K_per_cm3": 3.8e+20, "conduction_bottom_at": "zone-boundary point k = (0.5, 0, −0.5)", "distance_to_the_next_conduction_band_of_its_spin_eV": 0.0, "distance_to_the_conduction_bottom_of_the_other_spin_eV": 0.26, "hole_mass_mₑ": "over 50", "hole_masses_by_direction_mₑ": {"along b": "over 50", "at 11° from [101]": "over 50", "at 10° from [10−1]": "over 50"}, "hole_density_of_states_mass_mₑ": 17, "effective_density_of_valence_states_at_300_K_per_cm3": 1.7e+21, "valence_top_at": "zone-boundary point k = (0.5, 0, −0.5)", "distance_to_the_next_valence_band_of_its_spin_eV": 0.0, "distance_to_the_valence_top_of_the_other_spin_eV": 1.34}, "structure": {"cell": {"a": 5.805, "b": 12.875, "c": 8.29, "beta": 105.64}, "sites": [["V", "2a", 0.0149, 0.0018, 0.3815], ["C", "2a", 0.117, 0.2122, 0.9024], ["C", "2a", 0.1414, 0.2954, 0.8016], ["C", "2a", 0.1633, 0.8786, 0.123], ["C", "2a", 0.185, 0.795, 0.0235], ["C", "2a", 0.3117, 0.9745, 0.1415], ["C", "2a", 0.336, 0.469, 0.2408], ["C", "2a", 0.3805, 0.1109, 0.6107], ["C", "2a", 0.3557, 0.8295, 0.581], ["C", "2a", 0.4339, 0.3001, 0.3019], ["C", "2a", 0.4566, 1.0002, 0.6427], ["O", "2a", 0.1968, 0.4518, 0.5564], ["O", "2a", 0.1624, 0.122, 0.5178], ["O", "2a", 0.1915, 0.5995, 0.788], ["O", "2a", 0.2768, 0.038, 0.2493], ["O", "2a", 0.4516, 0.9862, 0.0522], ["O", "2a", 0.4835, 0.6817, 0.3271], ["N", "2a", 0.002, 0.878, 0.2123], ["N", "2a", 0.0474, 0.7113, 0.0122], ["N", "2a", 0.2811, 0.3694, 0.2126], ["N", "2a", 0.3037, 0.93, 0.5545], ["H", "2a", 0.1143, 0.6328, 0.8698], ["H", "2a", 0.2334, 0.145, 0.9144], ["H", "2a", 0.2715, 0.2949, 0.7294], ["H", "2a", 0.2151, 0.5271, 0.1694], ["H", "2a", 0.2307, 0.7728, 0.5106], ["H", "2a", 0.3389, 0.5625, 0.855], ["H", "2a", 0.317, 0.7963, 0.9526], ["H", "2a", 0.3901, 0.2183, 0.2806]], "relaxed_in": "r²SCAN+rVV10", "starting_structure": "a measured one from the Crystallography Open Database"}, "ground_state": {"method": "r²SCAN+rVV10", "program": "dft", "energy_above_hull_meV_per_atom": 219, "magnetic_order": "ferromagnetic", "kind_of_order_is_decided_in_this_method": false}, "notes_on_the_results": {"notes": ["Holes, whose edge lies at the zone-boundary point k = (0.5, 0, −0.5): 97 mₑ along b, 270 at 11° from [101] and 370 at 10° from [10−1], with a harmonic mean of 180. Their density-of-states mass, that of one band with both spins which would hold as many carriers as all their valleys do, is 16.5 mₑ. At the edge's own wavevector, the next band of its spin lies 0.03 eV lower. Among the states within 0.1 eV of the edge, that vertical distance falls to zero. The other spin's edge lies about 1.34 eV lower.", "The gap of these bands, 1.41 eV, is well under HSE06's, 3.10, but HSE06 can overstate the gaps of such compounds, so either may be the nearer.", "The remaining notes are on the crystal's structure and ground state.", "Its volume ends 6% smaller than in the measured structure from which it began. The calculation leaves out thermal and zero-point expansion.", "The magnetic order is undecided, since the lowest states are too close to rank with confidence."], "on_the_method": {"known_error": "We have no test on magnets or on crystals of molecules or on bands as narrow as its electrons' and holes', whose masses depend strongly on the functional, and whose real carriers often hop as small polarons."}}, "run_times": {"this_property": ["r²SCAN+rVV10 single point with band energies, 5 runs (58 atoms, 90 k-points, spin-polarised): from 1.7 min (bands at 1 k-point) to 16 min (bands at 320 k-points) on 16 vCPUs (Intel Xeon), summing to 34 min.", "BoltzTraP2, band interpolation and Boltzmann transport (58 atoms, 8 bands, 97 irreducible k-points): 3 s on 4 vCPUs (AMD EPYC).", "Together these used 8.9 vCPU-hours."]}}